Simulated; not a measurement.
{"formula": "Pd5ZnAl2", "space_group": "I4/mmm", "property": "relaxed structure and formation energy", "method": {"name": "r²SCAN", "program": "dft", "known_error": "On alloys and other crystals with few anions or none in our tests, it missed measured formation enthalpies by 0.05 eV per atom and volumes by 1.5% on average. Its competing phases and elements may have used any of our builds. Put on one zero, their energies agreed within 0.13 meV per atom in nine of ten, but about one magnetic run in fifty ended in another state."}, "notes": ["A learned potential took the relaxation's first steps, and DFT finished it. No distortion of lower symmetry was looked for, except any that an order of spins or orbitals brings, so the crystal may be unstable against one.", "The hull is built from a list of measured and predicted phases of these elements, in the same method. Most of those were relaxed by a learned potential and then loosely by DFT, which in a few left the potential's cell as it was.", "In our tests the cohesive energies of 22 transition metals missed by 0.4 eV per atom on average, and a compound carries its elements' errors in proportion.", "The states at the Fermi level are averaged over about 0.1 eV.", "A label such as Pd1 counts that element's sites, in the structure's order.", "The formation energy is relative to fcc Pd (ferromagnetic in r²SCAN, unlike the real metal; the moments lower that metal by about 10 meV per Pd atom), hcp Zn and fcc Al."], "values": {"formation_energy_eV_per_atom": -0.71, "energy_above_hull_meV_per_atom": 60, "cohesive_energy_eV_per_atom": 4.35, "band_gap_eV": 0.0, "states_at_fermi_level_per_eV_per_atom": 0.33, "unenhanced_sommerfeld_coefficient_mJ_per_K2_per_mol_of_atoms": 0.78, "density_g_per_cm3": 9.43, "volume_Å3_per_atom": 14.34, "magnetic_order": "none", "dimensions_of_bonding": 3, "is_polar": false, "nearest_neighbours_Å": {"Pd–Al": 2.56, "Pd–Pd": 2.77, "Pd–Zn": 2.77}, "neighbours": {"Pd1": "8 Pd at 2.77 Å and 4 Zn at 2.88 Å [cuboctahedron]", "Pd2": "4 Al (2 at 2.56 and 2 at 2.58 Å), 6 Pd (2 at 2.77 and 4 at 2.88 Å) and 2 Zn at 2.77 Å", "Zn": "12 Pd (8 at 2.77 and 4 at 2.88 Å) [cuboctahedron]", "Al": "8 Pd (4 at 2.56 and 4 at 2.58 Å) and 4 Al at 2.88 Å [distorted cuboctahedron]"}, "shortest_distances_of_other_pairs_Å": {"Zn–Al": 3.47}, "lowest_mixture_of_other_formulas": [{"formula": "Pd2Al", "space_group": "Pnma", "share_of_atoms": 0.75, "formation_energy_eV_per_atom": -0.828, "structure_is_from": "the Materials Project"}, {"formula": "PdZn", "space_group": "P4/mmm", "share_of_atoms": 0.25, "formation_energy_eV_per_atom": -0.596, "structure_is_from": "the Materials Project"}], "energy_above_that_mixture_meV_per_atom": 60}, "structure": {"cell": {"a": 4.078, "c": 13.791}, "sites": [["Pd", "2a", 0, 0, 0], ["Pd", "8g", 0, 0.5, 0.1363], ["Zn", "2b", 0, 0, 0.5], ["Al", "4e", 0, 0, 0.2485]], "relaxed_in": "r²SCAN", "before_relaxation": {"source": "a calculated one from the Open Quantum Materials Database", "space_group": "I4/mmm", "cell": {"a": 4.114, "c": 13.991}, "sites": [["Pd", "2a", 0, 0, 0], ["Pd", "8g", 0, 0.5, 0.137], ["Zn", "2b", 0, 0, 0.5], ["Al", "4e", 0, 0, 0.2483]]}}, "notes_on_the_results": {"notes": ["Another structure of this formula, one from Alexandria in space group Pbam, lies 39 meV per atom below the crystal. That structure has a formation energy of −0.749 eV per atom and 14.2 Å³ per atom, and is listed with 16 atoms in its primitive cell. On its own mesh of k-points, that structure's gap is zero in r²SCAN.", "No lower state came from starting with parallel spins."]}, "run_times": {"relaxation_and_ground_state": ["The learned potential PET-MAD, first guess at the structure, which DFT may not use (8 atoms): 9 s on 4 vCPUs (Intel Xeon).", "r²SCAN single point, 5 runs (8 atoms): from 6 s (288 k-points, light settings) to 11 s (800 k-points) on 4 vCPUs (Intel Xeon), summing to 41 s.", "r²SCAN relaxation (8 atoms, 400 k-points, 8 steps): 23 s on 4 vCPUs (Intel Xeon).", "r²SCAN single point with band energies (8 atoms, 400 k-points, bands at 172 k-points): 15 s on 4 vCPUs (Intel Xeon).", "Together these used 5.9 vCPU-minutes."]}}